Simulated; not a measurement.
{"formula": "BaNi2Ge2", "space_group": "Cmcm", "property": "plasma frequency and Fermi velocity", "method": {"name": "r²SCAN", "program": "The DFT code and BoltzTraP2 26.3.1", "known_error": "In our tests on 28 metals, its plasma frequencies missed the measured ones by 13% in the median and were mostly too high, most of all in the magnets Fe and FeSn, at 1.7 and 2.6 times the measured."}, "notes": ["BoltzTraP2 interpolated the bands from 174 irreducible k-points. The sums over the Fermi surface are at 300 K, without spin–orbit coupling. The plasma frequency is Drude's, unscreened. All electrons are taken to have one mean free path λ, which isn't calculated. Correlations that make electrons heavier are left out."], "structure": {"cell": {"a": 6.533, "b": 5.517, "c": 11.392}, "sites": [["Ba", "4c", 0, 0.2087, 0.25], ["Ni", "8e", 0.2033, 0, 0], ["Ge", "8f", 0, 0.306, 0.5741]], "relaxed_in": "r²SCAN", "starting_structure": "a calculated one from the Open Quantum Materials Database"}, "values": {"plasma_frequency_eV": 2.95, "rms_fermi_velocity_1e5_m_per_s": 4.81, "resistivity_times_mean_free_path_1e-16_ohm_m2": 28.4, "lowest_plasma_frequency_eV": 2.65, "highest_plasma_frequency_eV": 3.26, "resistivity_times_mean_free_path_along_best_axis_1e-16_ohm_m2": 27.2, "resistivity_times_mean_free_path_along_worst_axis_1e-16_ohm_m2": 29.8}, "ground_state": {"method": "r²SCAN", "program": "dft", "energy_above_hull_meV_per_atom": 0, "magnetic_order": "none"}, "notes_on_the_results": {"notes": ["The plasma frequency is 3.26 eV along c, 2.92 along b and 2.65 along a, with a root mean square of 2.95. On their own k-mesh, these sums have 0.30 states per eV and atom at the Fermi level.", "The resistivity times λ is 27.2 × 10⁻¹⁶ Ω m² along c, 28.2 along b and 29.8 along a, with a harmonic mean of 28.4.", "The remaining notes are on the crystal's structure and ground state.", "An estimate puts this formula's other structure higher. It rests on a stored DFT result in the DFT code's r²SCAN+rVV10, shifted by a fit to the scale of the DFT code's r²SCAN. Only the shift depends on a structure that a learned potential relaxed."]}, "run_times": {"this_property": ["r²SCAN single point with band energies, 3 runs (10 atoms, 216 k-points): from 13 s (bands at 86 k-points) to 18 s (bands at 174 k-points) on 16 vCPUs, summing to 48 s.", "BoltzTraP2, band interpolation and Boltzmann transport, 2 runs (10 atoms): 4 s (8 bands, 174 irreducible k-points) and 5 s (7 bands, 86 irreducible k-points) on 4 vCPUs (AMD EPYC).", "Together these used 13 vCPU-minutes."]}}